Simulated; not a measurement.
{"material": "amorphous SiO₂/largely crystalline HfO₂ with an oxide layer of 75% B and 25% La", "family": "dipole layers between amorphous silica and largely crystalline hafnia", "design": {"dopant": "B", "codopant": "La", "share": 25}, "added_cations_1e14_per_cm2": {"B": 5.44, "La": 1.81}, "method": "Learned potentials made this structure. NEP89 quenched the two films, and PET-MAD relaxed them, and then, with every mass set to 25 u, melted the middle of the stack at 5000 K, held it at 3200 K for 4.5 ps, cooled it to 1400 K in 9 ps and then to 100 K, and relaxed it. r²SCAN at 500 eV (PAW, Γ point, dipole correction) then relaxed it for up to 12 steps, towards 0.12 eV/Å. Atoms tagged 0 stayed where the potentials put them, and those tagged 2 moved as one body. The undoped stacks' and crystalline oxides' values were calculated beforehand in the DFT code, with the same PAW files. A threshold shift is the vacuum step of a blank, which is the same stack with a layer of HfO₂, less this stack's.", "check_against_measurements": "This method missed its check: for six elements, differences between mean shifts were 0.32 V off, where 0.25 was allowed and predicting no change gives 0.44. That supports a large change's direction, and not its size. The other quantities are unchecked.", "limits": "There is no silicon channel, gate metal or fixed charge, and the layer was put at the interface by hand. The potentials have no explicit long-range electrostatics. PET-MAD's energies favour large dipoles more than r²SCAN's do, so it probably exaggerates differences between layers. The slab's free faces can set its gap. The melt's height is fixed by an assumed volume for each oxide, which the added thickness mostly repeats.", "note": "This is one small glass. Its step scatters from glass to glass by 0.6 to 1.2 V, depending on the layer, so only the mean of many is a prediction. A state's shares are as the DFT code divides it among the atoms, and another division would give other shares.", "zero_of_the_shifts": "The blank only adds HfO₂ to HfO₂, which should shift nothing, yet its vacuum step lies 0.26 ± 0.05 V from that of the stack with no layer, for an unknown cause. So the zero of these shifts is unsure by about that much, and those from the blank were mostly more negative than the measured ones.", "threshold_shift_of_all_cells_V": {"mean": -0.348, "standard_error": 0.078, "cells": 126, "mean_from_the_stack_with_no_layer": -0.085}, "r2SCAN": {"vacuum_step_hafnia_less_silica_eV": -0.623, "slab_gap_eV": 4.338, "highest_filled_state_shares": {"Si": 0.0, "O": 0.96, "Hf": 0.04, "B": 0.0, "La": 0.0}, "lowest_empty_state_shares": {"Si": 0.01, "O": 0.28, "Hf": 0.28, "B": 0.01, "La": 0.42}, "threshold_shift_V": -1.682, "largest_force_left_eV_per_angstrom": 0.106, "dopants": {"B": {"effective_coordination_number": 2.96, "oxygen_bond_angstrom": 1.368, "share_of_its_oxygens_on_Si": 0.65, "share_of_its_oxygens_on_Hf": 0.24}, "La": {"effective_coordination_number": 5.89, "oxygen_bond_angstrom": 2.462, "share_of_its_oxygens_on_Si": 0.64, "share_of_its_oxygens_on_Hf": 0.45}}, "Si_O_Si_bridges": 39, "oxygens_on_one_Si": 18, "O_O_bonds": 0}, "structure_from_the_learned_potentials": {"cell_angstrom": [10.5, 10.5, 29.0], "elements": "Si O Si Si Si O O Si O O Si O O O O O Si O Si O O O O Si O Si Si O O O O Si O O O Si Si Si O O O Si Si Si Si O Si O O O O O O Si O O Si O O O O O O O O O Si O O Si O O Hf Hf O O O O Hf O Hf O O O O O O O Hf O O O O Hf Hf O O O Hf Hf O O Hf Hf O O O Hf O O O O O O O Hf Hf O Hf O O O O O O O O Hf O Hf O Hf Hf O O Hf O Hf O Hf O Hf Hf O O O O O B O B B O B O O B O La O La O O B", "tags": "00010100000110000111010101100011010000111011011010101100001101001110101121222121112211121121222212212221221122112221221111221112121121122122111111111111111111111111", "positions_angstrom": [[4.517, 4.554, 6.331], [3.075, 4.313, 7.025], [4.161, 9.939, 6.349], [9.956, 6.24, 16.282], [8.043, 7.101, 6.414], [4.192, 0.474, 10.39], [4.951, 3.144, 5.675], [3.866, 0.668, 8.829], [1.1, 3.578, 8.691], [8.564, 9.489, 8.78], [5.426, 1.963, 6.692], [8.438, 9.801, 11.385], [9.134, 2.197, 12.712], [9.339, 2.092, 8.42], [1.422, 2.11, 6.584], [8.844, 5.83, 5.818], [1.598, 0.598, 7.165], [5.856, 0.156, 14.512], [4.249, 0.997, 11.918], [6.163, 6.344, 12.144], [9.036, 8.365, 6.476], [2.726, 4.986, 11.078], [6.899, 2.22, 7.257], [9.038, 5.272, 13.56], [2.257, 0.732, 8.643], [2.582, 5.96, 12.424], [8.52, 8.693, 10.176], [7.51, 6.721, 7.912], [4.508, 1.939, 8.046], [8.569, 0.456, 6.523], [1.259, 6.873, 12.262], [10.281, 7.436, 11.97], [5.689, 4.797, 7.438], [2.553, 4.56, 13.361], [2.621, 10.382, 6.129], [6.006, 6.187, 8.21], [9.541, 4.578, 6.533], [8.461, 1.982, 7.038], [3.782, 6.892, 12.932], [5.808, 6.031, 9.816], [9.914, 7.855, 10.44], [9.264, 9.726, 7.313], [2.631, 3.602, 11.974], [5.315, 6.69, 13.501], [1.624, 3.633, 7.138], [3.43, 0.101, 12.985], [3.033, 0.36, 14.608], [5.227, 0.574, 5.877], [7.246, 7.755, 10.501], [0.638, 4.596, 6.274], [1.275, 2.684, 11.949], [5.017, 7.252, 7.49], [1.386, 0.475, 14.653], [6.732, 9.318, 14.682], [9.304, 4.631, 8.167], [4.519, 5.859, 5.34], [5.155, 7.275, 5.863], [0.322, 10.137, 7.357], [8.99, 6.032, 14.959], [5.812, 1.091, 12.329], [6.736, 7.377, 5.479], [5.307, 5.609, 14.7], [4.384, 8.617, 5.442], [4.37, 9.854, 7.988], [10.033, 8.796, 12.87], [9.75, 3.657, 10.623], [10.249, 3.203, 12.089], [8.979, 3.137, 6.016], [8.085, 9.697, 13.741], [10.008, 3.449, 9.052], [3.82, 2.58, 11.835], [9.112, 6.396, 12.394], [3.738, 3.022, 22.139], [2.131, 6.772, 19.559], [8.981, 1.611, 21.654], [3.74, 1.65, 23.614], [1.99, 4.14, 21.837], [5.442, 2.893, 18.087], [0.239, 3.026, 22.135], [7.323, 2.806, 19.848], [5.469, 1.39, 19.457], [10.384, 4.373, 13.231], [5.486, 1.612, 21.653], [3.735, 6.91, 23.585], [1.736, 0.115, 17.764], [10.456, 7.781, 16.327], [8.926, 8.25, 18.328], [1.993, 9.397, 21.825], [5.474, 6.883, 19.506], [7.87, 4.165, 13.333], [7.238, 4.471, 23.658], [0.344, 7.997, 19.999], [3.734, 4.468, 23.66], [0.241, 8.28, 22.106], [5.486, 5.618, 23.223], [8.986, 4.137, 21.843], [7.186, 2.002, 14.0], [3.744, 9.706, 23.644], [8.991, 0.356, 23.231], [0.299, 9.22, 18.398], [5.486, 4.138, 21.848], [0.24, 4.47, 23.652], [7.241, 8.277, 22.11], [3.692, 4.052, 18.216], [0.237, 6.91, 23.577], [5.484, 6.865, 21.631], [3.648, 2.761, 19.931], [8.903, 6.702, 19.537], [5.495, 9.395, 21.828], [1.99, 6.87, 21.627], [2.131, 8.157, 18.1], [7.164, 5.58, 19.369], [7.235, 1.652, 23.615], [0.242, 9.708, 23.644], [0.24, 1.651, 23.605], [9.035, 1.384, 19.475], [3.742, 8.278, 22.107], [7.235, 6.91, 23.586], [7.116, 4.017, 18.042], [3.774, 7.99, 20.055], [0.115, 5.543, 19.822], [9.199, 0.132, 17.749], [8.982, 6.866, 21.628], [7.245, 9.707, 23.649], [9.155, 2.893, 17.928], [4.03, 5.494, 19.56], [0.23, 0.214, 19.834], [1.99, 5.618, 23.216], [9.168, 5.669, 17.67], [7.235, 3.024, 22.14], [0.253, 2.786, 19.924], [7.15, 9.354, 18.153], [8.988, 5.618, 23.218], [1.947, 2.847, 17.864], [7.297, 0.284, 19.628], [5.493, 0.356, 23.232], [1.994, 1.614, 21.652], [0.334, 4.256, 18.358], [8.99, 9.395, 21.826], [1.993, 0.356, 23.23], [7.142, 8.076, 19.994], [1.945, 1.398, 19.428], [3.688, 9.559, 17.716], [5.538, 0.16, 17.815], [5.942, 8.063, 14.076], [5.669, 5.266, 17.11], [9.802, 2.148, 15.702], [2.042, 5.317, 18.204], [6.415, 6.714, 10.841], [3.734, 4.435, 16.135], [8.913, 2.792, 16.478], [4.91, 5.106, 15.947], [3.671, 0.275, 19.448], [8.046, 2.8, 13.35], [7.788, 3.468, 16.196], [5.386, 8.158, 17.951], [6.264, 1.098, 13.61], [0.464, 4.936, 16.235], [1.712, 3.077, 15.298], [3.522, 9.771, 15.73], [9.93, 10.233, 15.442], [3.522, 1.863, 14.92], [7.431, 9.178, 16.1], [8.826, 9.447, 12.626]]}, "structure_after_r2SCAN": {"cell_angstrom": [10.5, 10.5, 29.0], "elements": "Si O Si Si Si O O Si O O Si O O O O O Si O Si O O O O Si O Si Si O O O O Si O O O Si Si Si O O O Si Si Si Si O Si O O O O O O Si O O Si O O O O O O O O O Si O O Si O O Hf Hf O O O O Hf O Hf O O O O O O O Hf O O O O Hf Hf O O O Hf Hf O O Hf Hf O O O Hf O O O O O O O Hf Hf O Hf O O O O O O O O Hf O Hf O Hf Hf O O Hf O Hf O Hf O Hf Hf O O O O O B O B B O B O O B O La O La O O B", "tags": "00010100000110000111010101100011010000111011011010101100001101001110101121222121112211121121222212212221221122112221221111221112121121122122111111111111111111111111", "positions_angstrom": [[4.517, 4.554, 6.331], [3.075, 4.313, 7.025], [4.161, 9.939, 6.349], [10.127, 6.652, 16.157], [8.043, 7.101, 6.414], [4.25, 0.528, 10.374], [4.951, 3.144, 5.675], [3.866, 0.668, 8.829], [1.1, 3.578, 8.691], [8.564, 9.489, 8.78], [5.426, 1.963, 6.692], [8.434, 9.846, 11.335], [9.24, 2.383, 12.77], [9.339, 2.092, 8.42], [1.422, 2.11, 6.584], [8.844, 5.83, 5.818], [1.598, 0.598, 7.165], [5.944, 0.38, 14.428], [4.321, 1.183, 11.856], [6.287, 6.443, 12.116], [9.036, 8.365, 6.476], [2.802, 5.186, 10.983], [6.899, 2.22, 7.257], [9.174, 5.504, 13.516], [2.257, 0.732, 8.643], [2.723, 6.155, 12.339], [8.593, 8.718, 10.166], [7.51, 6.721, 7.912], [4.508, 1.939, 8.046], [8.569, 0.456, 6.523], [1.4, 7.08, 12.228], [10.422, 7.625, 11.926], [5.689, 4.797, 7.438], [2.709, 4.752, 13.265], [2.621, 10.382, 6.129], [6.006, 6.187, 8.21], [9.541, 4.578, 6.533], [8.461, 1.982, 7.038], [3.925, 7.09, 12.839], [5.822, 6.059, 9.817], [10.059, 8.008, 10.388], [9.264, 9.726, 7.313], [2.722, 3.794, 11.875], [5.454, 6.913, 13.428], [1.624, 3.633, 7.138], [3.503, 0.306, 12.933], [3.143, 0.661, 14.543], [5.227, 0.574, 5.877], [7.367, 7.724, 10.42], [0.638, 4.596, 6.274], [1.364, 2.882, 11.908], [5.017, 7.252, 7.49], [1.503, 0.816, 14.616], [6.845, 9.565, 14.603], [9.304, 4.631, 8.167], [4.519, 5.859, 5.34], [5.155, 7.275, 5.863], [0.322, 10.137, 7.357], [9.144, 6.358, 14.858], [5.877, 1.355, 12.271], [6.736, 7.377, 5.479], [5.482, 5.88, 14.649], [4.384, 8.617, 5.442], [4.37, 9.854, 7.988], [10.131, 8.988, 12.811], [9.77, 3.712, 10.614], [10.337, 3.376, 12.093], [8.979, 3.137, 6.016], [8.199, 9.955, 13.676], [10.008, 3.449, 9.052], [3.875, 2.748, 11.639], [9.247, 6.58, 12.309], [3.928, 3.526, 22.015], [2.313, 7.242, 19.445], [9.171, 2.115, 21.53], [3.93, 2.153, 23.49], [2.18, 4.643, 21.713], [5.631, 3.326, 17.994], [0.429, 3.529, 22.011], [7.528, 3.301, 19.73], [5.655, 1.836, 19.357], [10.512, 4.59, 13.181], [5.676, 2.115, 21.529], [3.925, 7.413, 23.461], [1.95, 0.577, 17.696], [10.582, 8.201, 16.161], [9.129, 8.72, 18.222], [2.183, 9.9, 21.701], [5.656, 7.343, 19.394], [8.008, 4.398, 13.312], [7.428, 4.974, 23.534], [0.539, 8.486, 19.881], [3.924, 4.971, 23.536], [0.431, 8.783, 21.982], [5.676, 6.121, 23.099], [9.176, 4.64, 21.719], [7.231, 2.267, 13.972], [3.934, 10.209, 23.52], [9.181, 0.859, 23.107], [0.489, 9.694, 18.294], [5.676, 4.641, 21.724], [0.43, 4.974, 23.528], [7.431, 8.78, 21.986], [3.885, 4.513, 18.158], [0.427, 7.413, 23.453], [5.674, 7.368, 21.507], [3.832, 3.24, 19.826], [9.091, 7.178, 19.419], [5.685, 9.898, 21.704], [2.18, 7.373, 21.503], [2.274, 8.589, 17.964], [7.346, 6.066, 19.241], [7.425, 2.155, 23.491], [0.432, 10.211, 23.52], [0.43, 2.154, 23.481], [9.218, 1.86, 19.36], [3.932, 8.781, 21.983], [7.425, 7.414, 23.462], [7.286, 4.472, 17.964], [3.956, 8.505, 19.897], [0.293, 6.029, 19.706], [9.353, 0.598, 17.615], [9.172, 7.37, 21.504], [7.435, 10.21, 23.525], [9.349, 3.357, 17.81], [4.205, 5.974, 19.489], [0.397, 0.693, 19.711], [2.18, 6.121, 23.092], [9.347, 6.124, 17.56], [7.425, 3.527, 22.017], [0.439, 3.272, 19.813], [7.328, 9.803, 18.063], [9.178, 6.121, 23.094], [2.133, 3.298, 17.776], [7.49, 0.767, 19.521], [5.683, 0.859, 23.108], [2.184, 2.117, 21.528], [0.52, 4.727, 18.263], [9.18, 9.898, 21.702], [2.183, 0.859, 23.106], [7.313, 8.566, 19.861], [2.13, 1.867, 19.33], [3.867, 9.972, 17.686], [5.718, 0.592, 17.728], [6.088, 8.308, 13.947], [5.751, 5.676, 17.071], [9.923, 2.578, 15.588], [2.236, 5.766, 18.121], [6.5, 6.745, 10.801], [3.874, 4.766, 16.051], [9.064, 3.235, 16.383], [5.04, 5.442, 15.886], [3.864, 0.751, 19.371], [8.146, 3.032, 13.363], [7.924, 3.891, 16.109], [5.575, 8.586, 17.826], [6.325, 1.356, 13.556], [0.66, 5.37, 16.133], [1.882, 3.402, 15.28], [3.657, 10.123, 15.691], [9.998, 10.638, 15.33], [3.672, 2.172, 14.73], [7.554, 9.48, 16.019], [8.904, 9.597, 12.572]]}, "run_times": ["melt and quench of 2 cells with the learned potential PET-MAD, 64 runs (164 atoms): 2,804 to 8,060 s each on 4 vCPUs (AMD EPYC, Intel Xeon).", "r²SCAN relaxation, 128 runs (164 atoms): 140 to 1,223 s each on 16 vCPUs (AMD EPYC, Intel Xeon).", "HSE06 single point, 4 runs (164 atoms): 433 to 554 s each on 16 vCPUs (AMD EPYC)."]}